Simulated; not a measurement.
{"formula": "RbEuO2", "space_group": "R-3m", "property": "infrared spectrum", "method": {"name": "PBEsol+U (U = 8.8 eV on Eu), from the harmonic vibrations at Γ and the Born charges", "program": "dft", "known_error": "In our tests of r²SCAN on 200 measured infrared and Raman lines of 41 crystals, half of the frequencies were within 1.6% and nine in ten within 7%, soft ones worst, but no intensity was compared with a measurement; none of those tests was on a magnet or was in PBEsol+U."}, "notes": ["By symmetry, the optical modes are A1g + Eg, seen in Raman spectra alone; and 2A2u + 2Eu, seen in infrared spectra alone.", "Only a few kinds of bond are examined in naming a mode's motion, so it may also stretch others.", "The lines are at their harmonic, transverse frequencies. Stability away from Γ wasn't calculated. Intensities are areas, averaged over directions and for a mole of the formula as it's written. A relative one has the largest as 100, and is null where symmetry forbids the line. Brackets give the direction of the field that is absorbed. Only the main shares of the kinetic energy are given.", "The remaining notes are on the crystal's structure and ground state.", "r²SCAN puts Eu's filled 4f levels too high, which narrows the gap of a compound of divalent Eu or closes it, and its volume can be 5% too small. It also binds trivalent Eu too weakly, by about 0.6 eV for each Eu atom beyond its usual error, in our test against measurement.", "Beside the open 4f shell of trivalent Ce, Eu or Yb, the gap in r²SCAN usually opens at the 4f levels, and was 4 to 8 times too narrow in our tests on five oxides.", "r²SCAN can choose the wrong magnetic order, or give one to a crystal that really has none."], "caution": "The crystal's structure or ground state is in some doubt; see the notes after the results.", "values": {"infrared_active_lines": 4, "strongest_line_cm-1": 225, "its_intensity_km_per_mol": 2068, "total_intensity_km_per_mol": 2666, "highest_polar_longitudinal_frequency_cm-1": 481, "lines": [{"frequency_cm-1": 67, "symmetry": "Eu (⊥ c)", "relative_intensity": 0, "raman_active": false, "kinetic_energy": "Rb 68%, Eu 29%"}, {"frequency_cm-1": 137, "symmetry": "A2u (∥ c)", "relative_intensity": 5, "raman_active": false, "kinetic_energy": "Rb 67%, Eu 20%"}, {"frequency_cm-1": 225, "symmetry": "Eu (⊥ c)", "relative_intensity": 100, "raman_active": false, "kinetic_energy": "O 85%", "motion": "stretches Eu–O"}, {"frequency_cm-1": 309, "symmetry": "A2u (∥ c)", "relative_intensity": 23, "raman_active": false, "kinetic_energy": "O 75%, Eu 24%"}, {"frequency_cm-1": 324, "symmetry": "Eg", "relative_intensity": null, "raman_active": true, "kinetic_energy": "O 100%", "motion": "stretches Eu–O"}, {"frequency_cm-1": 447, "symmetry": "A1g", "relative_intensity": null, "raman_active": true, "kinetic_energy": "O 100%"}]}, "structure": {"cell": {"a": 3.581, "c": 19.412}, "sites": [["Rb", "3a", 0, 0, 0], ["Eu", "3b", 0, 0, 0.5], ["O", "6c", 0, 0, 0.2258]], "relaxed_in": "r²SCAN", "starting_structure": "a measured one from the Crystallography Open Database"}, "ground_state": {"method": "r²SCAN", "program": "dft", "energy_above_hull_meV_per_atom": 0, "magnetic_order": "ferromagnetic", "kind_of_order_is_decided_in_this_method": false}, "notes_on_the_results": {"notes": ["In r²SCAN the gap is under 0.3 eV, so the crystal was relaxed again in PBEsol+U, with a U of 8.8 eV on Eu. These results are for that crystal, and the structure that is given is the one from which it began. The new cell is 2.2% smaller, and its gap on the k-mesh is 2.81 eV.", "The Born charges, as means over directions and each element's atoms, are 1.29 for Rb, 3.71 for Eu and −2.50 for O. A line's dipole needn't follow from the mean Born charges, since their principal values run from 1.08 to 1.72 for Rb and from 2.42 to 4.36 for Eu.", "The remaining notes are on the crystal's structure and ground state.", "Its Eu has a moment of about 6 μB, which marks it as trivalent, or nearly so. The real trivalent ion has no moment in its ground state, since its orbital moment, which is left out here, cancels its spin. r²SCAN also puts its one empty majority-spin 4f level at or just above the Fermi level, which closes any real gap or makes it far too narrow.", "The magnetic order is undecided, since the lowest states are too close to rank with confidence."]}, "run_times": {"this_property": ["PBEsol+U single point, 5 runs (4 atoms, spin-polarised): from 5 s (81 k-points, light settings) to 7 s (578 k-points) on 4 vCPUs (AMD EPYC), summing to 30 s.", "PBEsol+U search for the lowest filling of the orbitals, 2 runs (4 atoms, 32 k-points, spin-polarised, light settings): 3 to 8 s each on 4 vCPUs (AMD EPYC).", "PBEsol+U relaxation (4 atoms, 196 k-points, spin-polarised, 6 steps): 10 s on 4 vCPUs (AMD EPYC).", "PBEsol+U single point with band energies, 4 runs (4 atoms, 578 k-points, spin-polarised): from 7 s (bands at 7 k-points) to 10 s (bands at 100 k-points) on 4 vCPUs (AMD EPYC), summing to 34 s.", "PBEsol+U DFPT Γ-point phonons, permittivity and Born charges with their ground state (4 atoms, 256 k-points, 256-point k-mesh for the field's response in a reduced basis, 576-point k-mesh for the sum of the electric susceptibility, spin-polarised): 2.0 min on 4 vCPUs (AMD EPYC).", "Together these used 14 vCPU-minutes."]}}